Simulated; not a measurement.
{"formula": "BaMg4Sn2", "space_group": "P4_2/mnm", "property": "plasma frequency and Fermi velocity", "method": {"name": "r²SCAN", "program": "The DFT code and BoltzTraP2 26.3.1", "known_error": "In our tests on 28 metals, its plasma frequencies missed the measured ones by 13% in the median and were mostly too high, most of all in the magnets Fe and FeSn, at 1.7 and 2.6 times the measured."}, "notes": ["BoltzTraP2 interpolated the bands from 150 irreducible k-points. The sums over the Fermi surface are at 300 K, without spin–orbit coupling. The plasma frequency is Drude's, unscreened. All electrons are taken to have one mean free path λ, which isn't calculated. Correlations that make electrons heavier are left out."], "values": {"plasma_frequency_eV": 2.78, "rms_fermi_velocity_1e5_m_per_s": 4.41, "resistivity_times_mean_free_path_1e-16_ohm_m2": 30.9, "lowest_plasma_frequency_eV": 2.51, "highest_plasma_frequency_eV": 2.91, "resistivity_times_mean_free_path_along_best_axis_1e-16_ohm_m2": 30.7, "resistivity_times_mean_free_path_along_worst_axis_1e-16_ohm_m2": 31.4}, "structure": {"cell": {"a": 9.095, "c": 4.668}, "sites": [["Ba", "2a", 0, 0, 0], ["Mg", "8i", 0.158, 0.5866, 0], ["Sn", "4f", 0.2832, 0.2832, 0]], "relaxed_in": "r²SCAN", "starting_structure": "a calculated one from the Alexandria database"}, "ground_state": {"method": "r²SCAN", "program": "dft", "energy_above_hull_meV_per_atom": 19, "magnetic_order": "none"}, "notes_on_the_results": {"notes": ["The plasma frequency is 2.91 eV in the ab plane and 2.51 along c, with a root mean square of 2.78. On their own k-mesh, these sums have 0.42 states per eV and atom at the Fermi level.", "The resistivity times λ is 30.7 × 10⁻¹⁶ Ω m² in the ab plane and 31.4 along c, with a harmonic mean of 30.9."]}, "run_times": {"this_property": ["r²SCAN single point with band energies, 5 runs (14 atoms, 108 k-points): from 9 s (bands at 30 k-points) to 25 s (bands at 320 k-points) on 16 vCPUs (AMD EPYC), summing to 81 s.", "BoltzTraP2, band interpolation and Boltzmann transport, 3 runs (14 atoms): from 3 s (6 bands, 30 irreducible k-points) to 4 s (7 bands, 66 irreducible k-points) on 4 vCPUs (AMD EPYC), summing to 10 s.", "Together these used 22 vCPU-minutes."]}}